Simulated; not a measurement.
{"property": "adsorption energy", "adsorbate": "SiH2I2", "adsorbate_name": "diiodosilane", "adsorbate_formula": "H2I2Si", "surface": "bare Cu(100)", "definition": "The energy of the slab with one adsorbate, less those of the relaxed clean slab and the free adsorbate, so that a negative one means binding. It has no zero-point, thermal or spin–orbit term.", "method": "Plane-wave PAW DFT, with a dipole correction and Gaussian smearing of 0.2 eV, extrapolated to none. r²SCAN+rVV10 relaxed the slabs at a cutoff of 570 eV with a shifted 2×2 mesh, and their energies are single points with a shifted 4×4 mesh. rev-vdW-DF2 and vdW-DF2 each relaxed the lowest structure and its references again, with no search of its own (so a looser form may be lower in it) and with the slab scaled to its own lattice, at 510 eV (570 for vdW-DF2). The free adsorbate is in a box, at Γ with 0.01 eV of smearing. The DFT code's cutoffs are the middle of a smooth edge, and its single points have its search for lower electronic states. The slab's runs have no spin.", "slab": "The slab was cut from the bulk crystal, with 4 atomic layers. The lowest 2 are held at the bulk's places. Its cell has 64 Cu, and one adsorbate on one side, which is 0.99 per nm².", "search": "The learned potential PET-MAD with D3 and another learned potential proposed poses from 208 starts and 48 further moves. DFT took a few steps in 10 trials, and went on to relax 4. The search was for the whole molecule, and didn't look for its reactions, whose products may lie much lower. Starts were put in contact, so a barrier may lie between the gas and a structure here.", "known_errors": "Against 16 measured energies of NH₃ and small organic molecules on Cu, Ag, Au and Pt, r²SCAN+rVV10 failed our check. It missed them by 0.22 eV on average (31% of their mean), always binding too strongly, and changes between like cases by 0.22 eV (42%). The other methods' errors in the energies were 11% in rev-vdW-DF2, 34% in vdW-DF2 and 55% in RPBE (4 cases). None of those adsorbates had Si. Against the RPA on its own structures, on Cu, Ru, Mo and TiN, r²SCAN+rVV10 bound molecules more strongly by 0.42 eV on average (44%, in 38 cases), and atoms and radicals by 0.45 eV (12%, in 17). rev-vdW-DF2 did so by 21% and 13%. In 70 random cases, two searches that were at least as thorough as this one differed by over 0.05 eV in five (by up to 1.2 eV, or about 50%), and in a sixth only one of them found a minimum with the molecule whole. So a lower structure is missed in a few per cent or more. In 25 cases, 1.3 to 2 times the area moved the energy by 0.02 eV on average (1%), and 0.19 at most. On ten metallic faces two more held layers moved CO's and O's energies by 0.06 eV on average (2%), and by 0.13 at most.", "adsorption_energy_eV": {"r²SCAN+rVV10": -1.52, "rev-vdW-DF2": -1.08, "vdW-DF2": -0.42}, "agreement": "The 3 functionals agree on the sign. They span 1.10 eV, or 72% of r²SCAN+rVV10's value.", "lower_product_from_another_start": {"about": "So in r²SCAN+rVV10 the whole adsorbate is at best metastable. The barrier to this wasn't calculated and may be high, and other products may lie lower.", "binding": "It is split into SiH2 (bonded to the surface's Cu) and 2 × I (bonded to the surface's Cu). Within the adsorbate 2 I–Si bonds opened.", "energy_from_the_same_zero_eV": {"r²SCAN+rVV10": -3.7, "rev-vdW-DF2": -2.97, "vdW-DF2": -1.78}}, "log10_of_the_desorption_rate_per_s": {"about": "Only an estimate, which takes the binding energy for the barrier. Its prefactor of 1e16 per second is assumed, and could be off by two or three powers of ten. Each 0.1 eV of error in the energy is about another, and r²SCAN+rVV10 mostly binds too strongly, so the true rate is probably higher, and may lie outside the range. A reaction may come first.", "150 °C": {"r²SCAN+rVV10": -2, "range_over_the_functionals": [-2, 11]}, "300 °C": {"r²SCAN+rVV10": 3, "range_over_the_functionals": [3, 12]}}, "in_r²SCAN+rVV10": {"geometry": {"about": "A bond here is a distance within 0.4 Å of the sum of two covalent radii, or 0.3 Å with H.", "binding": "Its Si is bonded to 2 Cu of the surface; 2 of its H are each bonded to 1 Cu of the surface; 1 of its I is bonded to 2 Cu of the surface.", "bonds_to_the_surface": {"adsorbate Si (which had bonds to 2 H and 2 I) to surface Cu": {"ang": [2.26, 2.27], "bond_index_ICOBI": [0.26, 0.26]}, "adsorbate H (which had bonds to 1 Si) to surface Cu": {"ang": [1.64, 1.64], "bond_index_ICOBI": [0.12, 0.12]}, "adsorbate I (which had bonds to 1 Si) to surface Cu": {"ang": [2.78, 2.78], "bond_index_ICOBI": [0.14, 0.14]}}, "height_of_its_lowest_Si_over_the_outermost_Cu_ang": 1.88, "its_most_changed_bonds_free_and_adsorbed_ang": {"I–Si": [[2.435, 2.637], [2.435, 2.462]], "Si–H": [[1.475, 1.675], [1.475, 1.675]]}, "largest_move_in_the_slab_but_for_H_ang": {"Cu": 0.09}, "shortest_distance_to_its_periodic_images_ang": 6.02}, "parts_of_the_energy_eV": {"straining_the_slab": 0.08, "straining_the_adsorbate": 1.82, "between_its_periodic_images_without_the_slab": -0.01, "joining_the_two_in_those_shapes": -3.41}, "rVV10's_term_within_the_whole_eV": -0.55, "bader_charges_e": {"net_on_the_adsorbate's_atoms": -0.24, "at_its_closest_bonds_before_and_after": {"adsorbate Si (which had bonds to 2 H and 2 I)": [2.51, 1.69], "adsorbate H (which had bonds to 1 Si)": [-0.67, -0.5], "adsorbate I (which had bonds to 1 Si)": [-0.59, -0.39], "surface Cu": [-0.02, -0.01]}}, "dipole_of_the_free_adsorbate_debye": 0.78, "work_function_clean_and_covered_eV": [4.66, 4.49], "d_band_centre_of_the_clean_site_from_the_fermi_level_eV": {"Cu": -2.5}, "vibrations": {"about": "Harmonic and unscaled. The slab is fixed but for atoms bonded to the adsorbate (unless 6.5 or more times as heavy as their partner), so some modes are partly the slab's. The zero-point change is with all of it fixed. The adsorbed list has only modes with over 12% of their kinetic energy on the adsorbate, so it may lack the Cu–I stretching against the surface, in which mostly the slab's lighter atom moves. Modes against the surface are rough, and those under 100 cm⁻¹ aren't listed.", "free_per_cm": [2261, 2242, 929, 792, 664, 497, 395, 326], "adsorbed_per_cm": [1441, 1367, 928, 875, 578, 577, 407, 272, 262, 185, 161], "change_of_zero_point_energy_on_adsorption_eV": -0.08}, "other_relaxed_structures": [{"binding": "2 of its I are each bonded to 1 Cu of the surface; 1 of its H is bonded to 1 Cu of the surface.", "closest_bonds": ["adsorbate I (which had bonds to 1 Si) to surface Cu, 2.79 Å", "adsorbate I (which had bonds to 1 Si) to surface Cu, 2.79 Å"], "energy_from_the_same_zero_eV": -1.06}], "structure": {"about": "In Å, from the slab's nearest atom, with z along the outward normal.", "cell_ang": [[10.07, 0.0, 0.0], [0.0, 10.07, 0.0], [0.0, 0.0, 26.0]], "adsorbate": ["Si 0.05 1.32 1.84", "H 0.12 2.97 1.60", "H 0.12 -0.34 1.60", "I -1.56 1.32 3.70", "I 2.61 1.32 2.48"], "nearest_atoms_of_the_slab": ["Cu 0.00 0.00 0.00", "Cu 0.00 2.64 0.00", "Cu 0.05 5.11 -0.04", "Cu 0.05 -2.47 -0.04", "Cu 2.62 0.03 0.02", "Cu 2.62 2.60 0.02", "Cu -2.51 0.07 -0.05", "Cu -2.51 2.57 -0.05", "Cu 2.57 5.11 -0.06", "Cu 2.57 -2.47 -0.06", "Cu 1.31 3.82 -1.77", "Cu 1.31 -1.18 -1.77", "Cu -2.47 -2.45 -0.06", "Cu -2.47 5.09 -0.06", "Cu -1.21 -1.20 -1.79", "Cu -1.21 3.84 -1.79", "Cu 5.10 2.58 -0.06", "Cu 5.10 0.06 -0.06", "Cu 1.31 1.32 -1.74", "Cu -1.20 1.32 -1.77"]}}, "as_the_other_functionals_relaxed_it": {"rev-vdW-DF2": {"lattice_longer_by_percent": 1.3, "bond_from_its_Si_to_Cu_ang": 2.3}, "vdW-DF2": {"lattice_longer_by_percent": 5.4, "binding": "Its H is near enough to the surface's Cu for a long or partial bond.", "distance_from_its_H_to_Cu_ang": 2.1}}, "orbital_levels_from_the_vacuum_eV": {"about": "An empty level within 1.2 eV of the vacuum is left out.", "r²SCAN+rVV10": {"free_adsorbate": {"highest_filled": -6.93, "lowest_empty": -2.03}}}, "runs_below": "They are those on the slab with its adsorbate, and any that ran out of memory. The references' had like inputs, and are left out with their warnings. The first steps were stopped after six on purpose, which the DFT code can call a failure.", "run_times": ["relaxations with a learned potential, and not DFT (69 atoms): 24 s on one shared H100.", "search for poses with the learned potential PET-MAD-S 1.6.0 and D3 (69 atoms): 596 s on 16 vCPUs (Intel Xeon).", "r²SCAN+rVV10 first steps from several poses in the DFT code, 3 runs (69 atoms): 474 to 877 s each on 8 vCPUs (AMD EPYC, Intel Xeon).", "r²SCAN+rVV10 relaxation, 3 runs (69 atoms): 179 to 539 s each on 8 vCPUs (AMD EPYC, Intel Xeon).", "r²SCAN+rVV10 forces at displaced structures, for vibrations, in the DFT code (69 atoms): 9,707 s on 8 vCPUs (Intel Xeon).", "r²SCAN+rVV10 single point, 3 runs (69 atoms): 250 to 364 s each on 16 vCPUs (AMD EPYC).", "rev-vdW-DF2 relaxation, 2 runs (69 atoms): 94 to 272 s each on 8 vCPUs (AMD EPYC, Intel Xeon).", "rev-vdW-DF2 single point, 2 runs (69 atoms): 55 to 85 s each on 16 vCPUs (AMD EPYC).", "vdW-DF2 relaxation, 2 runs (69 atoms): 548 to 559 s each on 8 vCPUs (Intel Xeon).", "vdW-DF2 single point, 2 runs (69 atoms): 75 to 156 s each on 16 vCPUs (AMD EPYC, Intel Xeon)."]}